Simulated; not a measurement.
{"formula": "LiCuPa2Se6", "space_group": "P1", "property": "electric field gradients and quadrupole couplings", "method": {"name": "r²SCAN+rVV10", "program": "dft", "known_error": "In our tests on 74 crystals, 83 quadrupole couplings of various elements lay typically 10% from the measured ones, and within 25% four times in five, though small ones can be far off."}, "notes": ["The gradients are for atoms at rest. Vzz is the tensor's principal value of largest size. A coupling is the size of eQVzz/h, for the isotope's tabulated quadrupole moment Q (Stone, IAEA, INDC(NDS)-0833, 2021). A site's number counts its element's sites in the structure's order. The gradients are calculated with harder PAW data than usual, which can change the gradients at elements other than Pa by about a tenth.", "Spin–orbit coupling is left out, which can move the gradients at and beside Pa. In our tests it moved some heavy elements' by next to nothing, and Bi's in Bi₂Se₃ by over half.", "The remaining notes are on the crystal's structure and ground state.", "Few compounds of Pa have been made, so a missing competing phase is likelier than usual.", "r²SCAN+rVV10 puts Cu's and Ag's filled d levels too high, so such a compound's gap is typically 0.6 to 1.1 eV too narrow, and can close.", "With spin–orbit coupling a gap in r²SCAN+rVV10 is usually too narrow, so it needn't be nearer the real one than the gap without."], "caution": "Some of these results are doubtful; see the notes after them.", "values": {"sites": {"Li": {"Vzz_1e21_V_per_m2": 0.039, "asymmetry": 0.95, "isotope": "7Li", "quadrupole_coupling_size_MHz": 0.037, "highest_NQR_line_MHz": 0.021}, "Cu": {"Vzz_1e21_V_per_m2": 4.86, "asymmetry": 0.6, "isotope": "63Cu", "quadrupole_coupling_size_MHz": 25.8, "highest_NQR_line_MHz": 13.7}, "Pa1": {"Vzz_1e21_V_per_m2": -9.86, "asymmetry": 0.2, "Vzz_axis": "at 47° to its shortest bond (to Se)"}, "Pa2": {"Vzz_1e21_V_per_m2": -6.3, "asymmetry": 0.89, "Vzz_axis": "at 38° to its shortest bond (to Se)"}, "Se1": {"Vzz_1e21_V_per_m2": 3.23, "asymmetry": 0.58}, "Se2": {"Vzz_1e21_V_per_m2": 0.82, "asymmetry": 0.81}, "Se3": {"Vzz_1e21_V_per_m2": 3.45, "asymmetry": 0.26}, "Se4": {"Vzz_1e21_V_per_m2": 8.9, "asymmetry": 0.32}, "Se5": {"Vzz_1e21_V_per_m2": 8.85, "asymmetry": 0.44}, "Se6": {"Vzz_1e21_V_per_m2": 12.3, "asymmetry": 0.38}}}, "structure": {"cell": {"a": 6.806, "b": 6.831, "c": 7.576, "alpha": 62.6, "beta": 62.88, "gamma": 60.72}, "sites": [["Li", "1a", 0, 0, 0], ["Cu", "1a", 0.663, 0.581, 0.4097], ["Pa", "1a", 0.1637, 0.2026, 0.461], ["Pa", "1a", 0.6561, 0.7168, 0.9499], ["Se", "1a", 0.074, 0.7957, 0.7155], ["Se", "1a", 0.255, 0.616, 0.2177], ["Se", "1a", 0.3905, 0.1241, 0.7203], ["Se", "1a", 0.5716, -0.0273, 0.1936], ["Se", "1a", 0.7535, 0.4398, 0.7195], ["Se", "1a", 0.8976, 0.3095, 0.2143]], "relaxed_in": "r²SCAN+rVV10", "starting_structure": "a calculated one from the Alexandria database"}, "ground_state": {"method": "r²SCAN+rVV10", "program": "dft", "energy_above_hull_meV_per_atom": 91, "magnetic_order": "none"}, "notes_on_the_results": {"notes": ["Where the asymmetry is near 1, Vzz's sign and axis say little.", "The remaining notes are on the crystal's structure and ground state.", "The crystal's relaxation moved far from the starting structure."]}, "run_times": {"this_property": ["r²SCAN+rVV10 single point with electric field gradients (10 atoms, 168 k-points, 800 eV cutoff): 5.1 min on 16 vCPUs (Intel Xeon)."]}}